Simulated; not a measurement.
{"formula": "Mg2Sn", "space_group": "Fm-3m", "property": "point defect", "of": {"defect": "B on Sn's site"}, "method": {"name": "HSE06 supercell at one k-point, with the atoms held where r²SCAN left them after a search in PBEsol, and corrected for its size", "program": "VASP 6.6.1, with our DFT code for the band gap and the permittivities, and pydefect 0.10.1 for the correction"}, "notes": ["Charges from +1 to −1 were calculated, in a supercell of 48 atoms whose images lie 11.7 Å apart. There, at one mean-value k-point, away from Γ, VASP relaxed eight defect structures with PBEsol, and then, with r²SCAN, the best at each charge that the defect held. A relaxation stops, often at its first step in the second functional, once it is predicted to gain under 4 meV more in the first or 8 meV in the second, and that gain is counted. One that runs out of steps may have up to 50 meV left. The size correction (after Kumagai and Oba) uses a static permittivity of 22.", "Only the nearest neighbours are listed, so longer bonds may be left out.", "A shallow level's depth isn't the hybrid's own, since the model takes its mass and permittivity from the study in r²SCAN.", "The values leave out spin–orbit coupling.", "The remaining notes are on the crystal's structure and ground state.", "With spin–orbit coupling a gap in r²SCAN is usually too narrow, so it needn't be nearer the real one than the gap without."], "caution": "Some of these results are doubtful; see the notes after them.", "values": {"host_band_gap_eV": 0.2, "stable_charges": [0, -1], "transition_levels": [{"charges": "0/-1", "above_valence_band_eV": 0.01, "below_conduction_band_eV": 0.18, "kind": "shallow acceptor"}]}, "structure": {"cell": {"a": 6.76}, "sites": [["Mg", "8c", 0.25, 0.25, 0.25], ["Sn", "4a", 0, 0, 0]], "relaxed_in": "r²SCAN", "starting_structure": "a measured one from the Crystallography Open Database"}, "ground_state": {"method": "r²SCAN", "program": "our DFT code", "energy_above_hull_meV_per_atom": 0, "magnetic_order": "none"}, "notes_on_the_results": {"notes": ["VASP then ran HSE06 on two of the defect's structures and on the perfect cell, with the atoms held. Those are the states that were stable in r²SCAN or might become so, and the hybrid hasn't tested any other charge. The valence-band top is the perfect cell's highest level, moved by r²SCAN's step from its k-point to the true top, and the gap of 0.2 eV is HSE06's by our DFT code.", "As the Fermi level rises through the gap, the defect's charge goes from 0 to −1. (0/−1) is shallow: no deeper state of its hole was found, and a hydrogen-like model with a calculated band mass of 0.5 free-electron masses binds it by roughly 0.014 eV. No positive state was found to be stable in the gap.", "Counting from the valence-band top, the study from r²SCAN's energies, in the same gap, has (0/−1) shallow, about 0.014 eV from the valence-band top by a hydrogen-like model.", "At a charge of −1, it has 8 Mg at 2.62 Å, where Sn had 8 Mg at 2.93 Å.", "In HSE06 some of the charge is in a band at a charge of 0, so that state is left out.", "These further numbers aren't settled. A state at a charge of 0 isn't counted, since some of the charge is in a band. If it is counted, then by HSE06's own states, at 0 and −1, (0/−1) lies 0.29 eV inside the valence band. The energy of so spread a hole depends on the cell. At its one k-point, the perfect crystal's highest filled level lies 0.54 eV below the valence-band top, and the hole gains up to 0.11 eV by exchange with itself.", "The remaining notes are on the crystal's structure and ground state.", "In r²SCAN, a gap as narrow as this crystal's is often half the real one, or less."], "on_the_method": {"known_error": "Only two deep acceptors' levels were checked, which were 0.06 and 0.13 eV deeper than measured."}}, "run_times": {"this_property": ["Our DFT code, r²SCAN single point (3 atoms, 5×5×5 k-mesh): 3 s on 4 vCPUs (Intel Xeon 6975P-C).", "Our DFT code, HSE06 single point with band energies (3 atoms, 6×6×6 k-mesh, bands at 2 k-points): 15 s on 16 vCPUs (Intel Xeon).", "Our DFT code, r²SCAN single point with band energies (3 atoms, 6×6×6 k-mesh, bands at 4 k-points): 3 s on 4 vCPUs (AMD EPYC).", "Our DFT code, r²SCAN DFPT Γ-point phonons, permittivity and Born charges with their ground state (3 atoms, 6×6×6 k-mesh, 9×9×9 k-mesh for the density and further k-points of its own for the field's response): 38 s on 4 vCPUs (AMD EPYC).", "pydefect, finite-size charge corrections, 8 runs: 1 to 3 s each on 4 vCPUs (AMD EPYC), summing to 19 s.", "Its runs, timed or not, include those on the perfect crystal, and the semilocal search for the defect's structures."]}}